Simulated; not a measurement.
{"formula": "Fe3(HPO4)4·4H2O", "space_group": "P2_1/c", "property": "Bader charges", "method": {"name": "r²SCAN+U (U = 2.5 eV on Fe), with Bader's analysis of the density", "program": "our DFT code", "known_error": "In our tests on over 100 crystals, our DFT code's and VASP's mean charges of an element differed by 0.01 e in the median, and by about 0.3 e at most, in perchlorates, where our DFT code's match a calculation with all the electrons."}, "notes": ["Sites are numbered by element in the order of the structure's list, and are given only where an element's atoms differ by 0.05 e or more.", "A Bader charge is not an oxidation state: in a salt it's usually smaller, and in an alloy it also counts how the atoms share the space.", "Our own script averages the atoms' charges, and gives any maximum of the density on a bond between two like atoms of a non-metal or metalloid to those atoms.", "The remaining notes are on the crystal's structure and ground state.", "In our tests on oxides, the gap in r²SCAN with a U missed measured ones by 0.5 eV on average, and was about as often too wide as too narrow.", "r²SCAN+U can choose the wrong magnetic order, or give one to a crystal that really has none."], "structure": {"cell": {"a": 5.122, "b": 16.539, "c": 9.946, "beta": 119.31}, "sites": [["Fe", "2a", 0, 0, 0], ["Fe", "4e", 0.108, 0.1989, 0.381], ["H", "4e", -0.0131, 0.6161, 0.6712], ["H", "4e", 0.3131, 0.4656, 0.0285], ["H", "4e", 0.13, 0.0482, 0.76], ["H", "4e", 0.4203, 0.5835, 0.4384], ["H", "4e", 0.3198, 0.2042, 0.6915], ["H", "4e", 0.4252, 0.7081, 0.8504], ["P", "4e", 0.2647, 0.6923, 0.5044], ["P", "4e", 0.4656, 0.5745, 0.1841], ["O", "4e", -0.0088, 0.5583, 0.6917], ["O", "4e", 0.0672, 0.7002, 0.5779], ["O", "4e", 0.1273, 0.73, 0.3438], ["O", "4e", 0.212, 0.6356, 0.1236], ["O", "4e", 0.2926, 0.5971, 0.4881], ["O", "4e", 0.3089, 0.0957, 0.3694], ["O", "4e", 0.328, 0.0118, 0.6231], ["O", "4e", 0.375, 0.1857, 0.6154], ["O", "4e", 0.3851, 0.066, 0.1401], ["O", "4e", 0.4223, 0.2256, 0.8909]], "relaxed_in": "r²SCAN+U (U = 2.5 eV on Fe)", "starting_structure": "a measured one from the Crystallography Open Database"}, "values": {"mean_charges_e": {"Fe": 1.91, "H": 0.65, "P": 3.89, "O": -1.45}, "charges_of_unlike_sites_e": {"Fe1": 1.57, "Fe2": 2.07, "O1": -1.24, "O2": -1.52, "O3": -1.52, "O4": -1.51, "O5": -1.47, "O6": -1.51, "O7": -1.45, "O8": -1.24, "O9": -1.53, "O10": -1.52}, "mean_basin_volumes_Å3": {"Fe": 8.3, "H": 1.7, "P": 2.8, "O": 15.5}}, "ground_state": {"method": "r²SCAN+U", "program": "our DFT code", "energy_above_hull_meV_per_atom": 5, "magnetic_order": "antiferromagnetic"}, "run_times": {"this_property": ["Our DFT code, r²SCAN+U single point with Bader charges (156 atoms, 32 k-points, spin-polarised): 7.4 min on 32 vCPUs (Intel Xeon)."]}}